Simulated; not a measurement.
{"step": "CHCHCHCHCHO* → CHCHCHCHCO* + H*", "face": "Co(0001)", "about": "Part of a network of reactions for the thermal atomic layer deposition of Co on itself. The slab was cut from the crystal at rev-vdW-DF2's lattice (a = 2.478, c = 4.003 Å), and is 6.0 Å thick, with its lowest 50% of atoms held. It's a magnet in rev-vdW-DF2, with up to 1.7 μB on an atom, and the learned potentials that proposed its structures take no spin. In rev-vdW-DF2's tests of this slab with Cl, CO and an adatom, a finer k-mesh than the energies' moved an energy of adsorption by up to 0.02 eV (1.2%), a wider cell (where the site was the same) by 0.01 eV (0.7%), and more held layers by 0.02 eV (0.9%), where the percentages are of those energies' mean size. r²SCAN+rVV10 makes the clean slab a stronger magnet than rev-vdW-DF2 does (1.80 μB an atom against 1.67), and can stand apart on it: counted from CH₄ and H₂, it puts a C atom 0.67 eV higher, against at most 0.13 on the pure metals without spin.", "method": "Plane-wave PAW DFT in our DFT code. rev-vdW-DF2 made the structures and vibrations, from starts that learned potentials proposed, and r²SCAN+rVV10, optB88-vdW and RPBE are single points on those structures. optB88-vdW is close kin to rev-vdW-DF2, so their agreement shows little, and RPBE has no dispersion, so it binds large fragments too weakly. A star marks what is adsorbed. Each fragment is alone in its cell on a clean face, where a film that grows is crowded and rough. Energies are electronic, with no zero-point energy unless they say so. The slab is Co64, with its lowest 32 atoms held, in a cell of 0.85 nm² by 22.5 Å, with a dipole correction. Its k-mesh is 2×2 shifted for structures and 3×3 shifted for energies, which are extrapolated from a Gaussian smearing of 0.2 eV. Each energy had a search for lower electronic states. rev-vdW-DF2's also tested for a magnet, and the other methods have spin only where it found one. Wavenumbers are with the slab held still, so by the reduced mass the stretch of a bond to one of its atoms is too low, by up to about half where that atom is much the lighter. Reactants and products are each at their lowest found, and apart, from runs that aren't among those timed here. Atoms count as bonded within 1.22 times the sum of their covalent radii plus 0.1 Å, and hollows of different stacking aren't told apart.", "search": "The learned potential PET-MAD began 18 scans and 40 guesses with the bonds half made, and refined the lowest, which it also tried at 24 other places. Another learned potential climbed from 32 copies of the lowest tops. DFT tried 2 of the lowest paths, and a lower one may exist. Moves between sites and conformers are taken to be faster than the step. One calculator jumped between all these structures, which is the likely cause of any warning on its trajectory's energy.", "known_errors": ["Against 15 barriers of small molecules on Ru, Rh, Ir and NiAl, derived from measurements (three are those of functionals that match molecular beams, one of them RPBE), the mean absolute error was 0.41 eV (46% of the mean size) in rev-vdW-DF2, 0.50 (55%) in r²SCAN+rVV10, 0.35 (39%) in optB88-vdW and 0.16 (18%) in RPBE. On average rev-vdW-DF2 put the 7 from the gas 0.56 eV (77%) too low, the 5 splittings on the surface 0.29 eV (31%) too low and the 3 recombinations 0.28 eV (22%) too high. In rev-vdW-DF2, 29 differences between them of over 0.2 eV (0.87 on average) were 58% off, and 86% had the right sign. So rev-vdW-DF2 missed our pass mark (0.2 eV and 25%, with differences under 50% off and 85% right in sign). RPBE met it. Trends between faces are barely tested. No measured case had a halogen, a precursor or a large ligand, or was on Mo or a silicide.", "A random 162 steps were searched again on PET-MAD alone, about three times as hard and from another seed. In rev-vdW-DF2 its top was over 0.1 eV lower (about 14% of a typical barrier) in 24, and that much higher in 11. Only 10 of the lower ones were converged saddles that lead to the products, and those were at most 0.5 eV lower.", "As a test of the program alone, VASP made r²SCAN+rVV10 single points on the same structures for 1099 steps of smaller fragments without spin. Its barriers differed from our DFT code's by a mean 0.004 eV (0.6% of their mean size), and by at most 0.03."], "outcome": "The top is a saddle that was converged on DFT's forces, with a negative curvature along its mode. DFT relaxations from its two sides gave the structures before and after it. Those could stop at 0.05 eV/Å, so either may be a shelf and no true minimum.", "top_above_the_reactants_eV": {"rev-vdW-DF2": 0.27, "r²SCAN+rVV10": 0.42, "optB88-vdW": 0.32, "RPBE": 0.35, "range": "0.15 eV, 44% of their mean size (0.15 eV without RPBE)"}, "reaction_energy_eV": {"rev-vdW-DF2": -0.2, "r²SCAN+rVV10": 0.05, "optB88-vdW": -0.18, "RPBE": -0.15, "range": "0.25 eV, 172% of their mean size (0.25 eV without RPBE)", "signs": "differ"}, "rates": {"about": "By transition-state theory, at kT/h over the highest in free energy of the top and the two sides, with no tunnelling, diffusion or count of equivalent paths. Where two fragments meet, a constant is per site, and is to be multiplied by both coverages. The adsorbate's atoms vibrate harmonically on a rigid slab, with imaginary modes and those under 50 cm⁻¹ raised to that, which understates the entropy of what is loosely bound.", "°C": [200, 300, 400], "forward": {"rev-vdW-DF2_zero_point_change_to_the_top_eV": -0.12, "rev-vdW-DF2_prefactor_over_the_top_at_300_°C_per_s": "7.1e+12", "log10_rate_constant_per_s": {"rev-vdW-DF2": [11.2, 11.5, 11.8], "r²SCAN+rVV10": [9.6, 10.2, 10.7], "optB88-vdW": [10.7, 11.1, 11.4], "RPBE": [10.3, 10.8, 11.2], "range": [1.6, 1.3, 1.1], "range_without_RPBE": [1.6, 1.3, 1.1]}}, "backward": {"rev-vdW-DF2_zero_point_change_to_the_top_eV": -0.06, "rev-vdW-DF2_prefactor_over_the_top_at_300_°C_per_s": "9.3e+12", "log10_rate_constant_per_s": {"rev-vdW-DF2": [8.5, 9.3, 9.9], "r²SCAN+rVV10": [9.5, 10.2, 10.7], "optB88-vdW": [8.2, 9.1, 9.7], "RPBE": [8.2, 9.1, 9.7], "range": [1.3, 1.1, 1.0], "range_without_RPBE": [1.3, 1.1, 1.0]}}}, "in_rev-vdW-DF2": {"apart": {"CHCHCHCHCHO*": "C to 3 Co (×3); C to 1 Co (×2); H to 1 Co (×2); O to 1 Co", "CHCHCHCHCO*": "C to 3 Co; C to 1 Co (×3); C to 2 Co; O to 2 Co", "H*": "H to 3 Co"}, "along_the_path": {"before": {"eV_against_the_top_on_the_structures_mesh": -0.26, "parting_C9–H10_Å": 1.16, "bonded": "C to 3 Co (×3); C to 1 Co (×2); O to 1 Co"}, "top": {"eV_against_the_top_on_the_structures_mesh": 0.0, "parting_C9–H10_Å": 1.61, "bonded": "C to 3 Co (×3); C to 1 Co (×2); H to 1 Co (×2); O to 1 Co"}, "after": {"eV_against_the_top_on_the_structures_mesh": -0.48, "parting_C9–H10_Å": 2.71, "bonded": "C to 3 Co (×3); C to 1 Co (×2); H to 1 Co; H to 3 Co; O to 1 Co"}}, "at_the_top": {"bonds_to_the_slab_Å": {"C1–Co(s)": [1.94, 2.07, 2.09], "C3–Co(s)": [2.06], "C5–Co(s)": [2.15, 2.31, 2.33], "H6–Co(s)": [1.78], "C7–Co(s)": [2.08], "C9–Co(s)": [1.95, 2.2, 2.24], "H10–Co(s)": [1.54], "O11–Co(s)": [1.97]}, "own_bonds_Å": {"C1–C3": 1.42, "C3–C5": 1.45, "C5–H6": 1.15, "C5–C7": 1.44, "C7–C9": 1.44, "C9–O11": 1.3}, "bader_charge_e": -1.28, "bader_charges_e": {"C1": -0.42, "C3": -0.09, "C5": -0.19, "C7": -0.11, "C9": 0.48, "O11": -1.06}, "work_function_eV": {"clean": 5.21, "with_it": 4.64}, "d_band_centre_of_the_bonded_atoms_when_clean_eV": -1.39, "moment_of_the_cell_μB": {"clean": 106.89, "with_it": 104.02}, "largest_move_of_a_slab_atom_Å": 0.09, "wavenumbers_cm-1": "749i 134 181 192 275 311 319 371 411 426 434 472 550 567 612 713 775 832 973 1025 1069 1095 1131 1192 1222 1262 1347 1389 1765 2402 2715 3015 3046", "structure_Å": "C1 0.00 0.00 1.46; H2 -0.12 1.01 1.95; C3 0.99 -0.81 2.08; H4 1.68 -0.38 2.83; C5 1.12 -2.21 1.74; H6 0.11 -2.76 1.74; C7 2.26 -3.01 2.09; H8 3.02 -2.64 2.78; C9 2.37 -4.36 1.60; H10 0.95 -5.11 1.56; O11 3.35 -5.14 1.95; Co(s) -1.17 -0.66 0.06; Co(s) 0.16 1.48 0.00; Co(s) 1.39 -0.64 0.07; Co(s) 0.08 -2.82 -0.04; Co(s) 2.61 -2.81 0.06; Co(s) 1.33 -4.99 0.07; Co(s) 3.87 -5.00 0.05"}}, "doubts": ["Some of these results are doubtful; see the notes after them."], "notes_on_the_results": {"doubts": ["The top changes the cell's moment by -2.9 μB in rev-vdW-DF2, but by -0.6 in r²SCAN+rVV10, so their magnetic states may differ."]}, "run_times": ["a search for a fragment's poses with the learned potential PET-MAD (75 atoms): 1,159 s on 16 vCPUs (AMD EPYC).", "a search for a step's saddles with the learned potential PET-MAD (75 atoms): 947 s on 16 vCPUs (AMD EPYC).", "rev-vdW-DF2 search for a saddle and its ends in our DFT code, with the learned potential PET-MAD choosing the steps (75 atoms): 876 s on 16 vCPUs (AMD EPYC).", "rev-vdW-DF2 relaxation of a slab in our DFT code (64 atoms): 82 s on 16 vCPUs (Intel Xeon).", "rev-vdW-DF2 single point on a slab in our DFT code, with a search for lower electronic states, 3 runs (64 to 75 atoms): 138 to 294 s each on 16 vCPUs (AMD EPYC, Intel Xeon).", "r²SCAN+rVV10 single point on a slab in our DFT code, with a search for lower electronic states, 2 runs (64 to 75 atoms): 241 to 276 s each on 16 vCPUs (AMD EPYC).", "optB88-vdW single point on a slab in our DFT code, with a search for lower electronic states, 2 runs (64 to 75 atoms): 163 to 277 s each on 16 vCPUs (AMD EPYC, Intel Xeon).", "RPBE single point on a slab in our DFT code, with a search for lower electronic states, 2 runs (64 to 75 atoms): 124 to 142 s each on 16 vCPUs (AMD EPYC).", "searches for saddles and their ends with a learned potential, and not DFT (75 atoms): 11 s on one shared H100.", "rev-vdW-DF2 force constants of an adsorbate by finite differences in our DFT code, 2 runs (75 atoms): 656 to 883 s each on 16 vCPUs (AMD EPYC, Intel Xeon)."]}